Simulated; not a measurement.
{"formula": "Zr2RhPt5", "space_group": "Pbam", "property": "plasma frequency and Fermi velocity", "method": {"name": "r²SCAN", "program": "The DFT code and BoltzTraP2 26.3.1", "known_error": "In our tests on 28 metals, its plasma frequencies missed the measured ones by 13% in the median and were mostly too high, most of all in the magnets Fe and FeSn, at 1.7 and 2.6 times the measured."}, "notes": ["BoltzTraP2 interpolated the bands from 924 irreducible k-points. The sums over the Fermi surface are at 300 K, without spin–orbit coupling. The plasma frequency is Drude's, unscreened. All electrons are taken to have one mean free path λ, which isn't calculated. Correlations that make electrons heavier are left out."], "structure": {"cell": {"a": 5.676, "b": 11.359, "c": 3.982}, "sites": [["Zr", "4g", 0.2416, 0.1219, 0], ["Rh", "2b", 0, 0, 0.5], ["Pt", "2d", 0, 0.5, 0.5], ["Pt", "4g", 0.2477, 0.3752, 0], ["Pt", "4h", 0.0057, 0.7502, 0.5]], "relaxed_in": "r²SCAN", "starting_structure": "a calculated one from the Alexandria database"}, "values": {"plasma_frequency_eV": 3.31, "rms_fermi_velocity_1e5_m_per_s": 3.83, "resistivity_times_mean_free_path_1e-16_ohm_m2": 20.1, "lowest_plasma_frequency_eV": 3.23, "highest_plasma_frequency_eV": 3.42, "resistivity_times_mean_free_path_along_best_axis_1e-16_ohm_m2": 19.2, "resistivity_times_mean_free_path_along_worst_axis_1e-16_ohm_m2": 21.2}, "ground_state": {"method": "r²SCAN", "program": "dft", "energy_above_hull_meV_per_atom": 0, "magnetic_order": "none"}, "notes_on_the_results": {"notes": ["The plasma frequency is 3.42 eV along a, 3.29 along c and 3.23 along b, with a root mean square of 3.31. On their own k-mesh, these sums have 0.46 states per eV and atom at the Fermi level.", "The resistivity times λ is 19.2 × 10⁻¹⁶ Ω m² along a, 20.2 along c and 21.2 along b, with a harmonic mean of 20.1."]}, "run_times": {"this_property": ["r²SCAN single point with band energies, 8 runs (16 atoms, 180 k-points): from 9 s (bands at 64 k-points) to 51 s (bands at 320 k-points) on 16 vCPUs, summing to 3.4 min.", "BoltzTraP2, band interpolation and Boltzmann transport, 4 runs (16 atoms): from 5 s (8 bands, 64 irreducible k-points) to 13 s (7 bands, 924 irreducible k-points) on 4 vCPUs (AMD EPYC), summing to 30 s.", "Together these used 57 vCPU-minutes."]}}